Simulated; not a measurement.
{"material": "amorphous SiO₂/largely crystalline HfO₂ with an oxide layer of 75% B and 25% Ce", "family": "dipole layers between amorphous silica and largely crystalline hafnia", "design": {"dopant": "B", "codopant": "Ce", "share": 25}, "added_cations_1e14_per_cm2": {"B": 5.44, "Ce": 1.81}, "method": "Learned potentials made this structure. NEP89 quenched the two films, and PET-MAD relaxed them, and then, with every mass set to 25 u, melted the middle of the stack at 5000 K, held it at 3200 K for 4.5 ps, cooled it to 1400 K in 9 ps and then to 100 K, and relaxed it. r²SCAN at 500 eV (PAW, Γ point, dipole correction) then relaxed it for up to 12 steps, towards 0.12 eV/Å. Atoms tagged 0 stayed where the potentials put them, and those tagged 2 moved as one body. The undoped stacks' and crystalline oxides' values were calculated beforehand in the DFT code, with the same PAW files. A threshold shift is the vacuum step of a blank, which is the same stack with a layer of HfO₂, less this stack's.", "check_against_measurements": "This method missed its check: for six elements, differences between mean shifts were 0.32 V off, where 0.25 was allowed and predicting no change gives 0.44. That supports a large change's direction, and not its size. The other quantities are unchecked. No measured shift was compared for B. No measured shift was compared for Ce.", "limits": "There is no silicon channel, gate metal or fixed charge, and the layer was put at the interface by hand. The potentials have no explicit long-range electrostatics. PET-MAD's energies favour large dipoles more than r²SCAN's do, so it probably exaggerates differences between layers. The slab's free faces can set its gap. The melt's height is fixed by an assumed volume for each oxide, which the added thickness mostly repeats.", "note": "This is one small glass. Its step scatters from glass to glass by 0.6 to 1.2 V, depending on the layer, so only the mean of many is a prediction. A state's shares are as the DFT code divides it among the atoms, and another division would give other shares.", "zero_of_the_shifts": "The blank only adds HfO₂ to HfO₂, which should shift nothing, yet its vacuum step lies 0.26 ± 0.05 V from that of the stack with no layer, for an unknown cause. So the zero of these shifts is unsure by about that much, and those from the blank were mostly more negative than the measured ones.", "threshold_shift_of_all_cells_V": {"mean": -0.508, "standard_error": 0.073, "cells": 122, "mean_from_the_stack_with_no_layer": -0.241}, "r2SCAN": {"vacuum_step_hafnia_less_silica_eV": -1.496, "slab_gap_eV": 2.194, "highest_filled_state_shares": {"Si": 0.01, "O": 0.92, "Hf": 0.04, "B": 0.01, "Ce": 0.03}, "lowest_empty_state_shares": {"Si": 0.0, "O": 0.04, "Hf": 0.0, "B": 0.0, "Ce": 0.96}, "threshold_shift_V": 0.1, "largest_force_left_eV_per_angstrom": 0.267, "dopants": {"B": {"effective_coordination_number": 2.97, "oxygen_bond_angstrom": 1.37, "share_of_its_oxygens_on_Si": 0.25, "share_of_its_oxygens_on_Hf": 0.5}, "Ce": {"effective_coordination_number": 4.93, "oxygen_bond_angstrom": 2.207, "share_of_its_oxygens_on_Si": 0.22, "share_of_its_oxygens_on_Hf": 0.56}}, "Si_O_Si_bridges": 42, "oxygens_on_one_Si": 12, "O_O_bonds": 0}, "structure_from_the_learned_potentials": {"cell_angstrom": [10.5, 10.5, 29.0], "elements": "Si O O Si O O O O O O O O O O Si O O O O Si O Si O Si O O O Si O O Si O Si Si O O O O O Si O O Si Si Si Si Si O O O O O O Si Si O O O Si Si Si Si O O O O O O Si Si O O O O Hf O O Hf Hf O O Hf O O O O O Hf Hf O O Hf Hf O O Hf O O O O O Hf O O O Hf Hf Hf O O Hf O O O Hf O O O O O O O O Hf O Hf Hf Hf Hf O O O O O O O O Hf Hf Hf Hf O O O B O O O O O O O B B B Ce B O O O Ce B O O O", "tags": "100111110011010010000000101011011001100100010100000110010011110011111001221221222221111112221121211121212221121212221122112211212111221212221111111111111111111111111", "positions_angstrom": [[5.543, 5.29, 10.035], [6.033, 1.217, 6.49], [3.886, 8.082, 8.806], [6.986, 4.842, 16.333], [1.909, 0.22, 11.591], [10.365, 6.581, 11.902], [10.483, 0.49, 9.631], [6.303, 3.918, 10.354], [4.447, 2.524, 8.217], [1.002, 2.716, 5.454], [2.027, 2.409, 12.995], [7.672, 2.195, 11.606], [8.086, 0.843, 8.176], [1.612, 7.71, 10.037], [3.244, 1.565, 8.747], [6.092, 9.52, 8.023], [4.125, 5.05, 17.747], [9.304, 9.105, 8.225], [6.905, 5.936, 6.219], [1.547, 9.244, 6.057], [5.449, 5.414, 8.469], [9.769, 4.477, 8.686], [0.288, 3.91, 7.586], [2.596, 6.413, 6.18], [7.703, 10.446, 13.153], [10.462, 9.365, 5.778], [8.165, 10.313, 10.542], [6.982, 0.121, 7.193], [4.081, 4.076, 14.331], [4.094, 5.175, 10.768], [2.14, 1.703, 6.068], [8.436, 4.804, 11.472], [0.731, 3.142, 13.669], [4.805, 9.402, 8.994], [7.857, 9.764, 6.124], [8.771, 3.335, 9.368], [0.077, 3.923, 12.429], [8.753, 5.523, 7.996], [1.642, 5.239, 5.582], [2.836, 1.544, 11.835], [5.622, 3.816, 6.318], [9.032, 7.354, 6.161], [8.516, 5.862, 6.432], [8.31, 0.742, 11.889], [4.952, 2.414, 6.666], [0.365, 0.105, 11.185], [9.152, 8.893, 6.59], [4.192, 6.049, 6.161], [2.104, 0.169, 5.516], [2.278, 7.878, 5.475], [9.487, 4.816, 5.571], [2.941, 2.057, 10.271], [10.414, 9.078, 11.403], [5.515, 5.344, 6.833], [2.284, 7.912, 8.558], [5.395, 9.222, 10.511], [2.138, 6.531, 7.735], [2.01, 1.713, 7.704], [9.022, 10.431, 9.148], [0.857, 7.79, 11.5], [10.035, 5.083, 11.471], [7.817, 3.519, 10.686], [3.814, 0.082, 8.584], [1.738, 9.137, 7.661], [0.118, 5.01, 9.947], [1.196, 4.222, 17.485], [6.302, 6.655, 10.469], [4.247, 1.313, 12.552], [5.67, 7.851, 11.359], [0.465, 4.179, 5.996], [3.65, 2.209, 5.719], [6.604, 7.983, 12.65], [7.383, 10.214, 23.48], [2.135, 3.203, 23.497], [4.985, 6.814, 18.423], [2.135, 10.207, 23.485], [4.578, 6.7, 23.546], [2.258, 8.159, 19.478], [6.007, 3.203, 22.006], [9.822, 3.206, 23.543], [7.382, 3.21, 23.474], [0.762, 10.208, 22.014], [9.824, 6.71, 23.537], [1.013, 6.617, 19.937], [9.036, 7.869, 14.685], [8.782, 3.469, 19.27], [1.814, 1.015, 17.473], [4.999, 3.04, 18.178], [7.871, 5.179, 19.517], [2.135, 6.71, 23.496], [4.578, 3.198, 23.541], [0.764, 3.209, 22.023], [2.136, 4.965, 19.224], [1.088, 4.271, 14.822], [10.148, 4.957, 21.728], [7.13, 7.826, 14.49], [2.171, 8.455, 21.534], [1.215, 10.3, 19.785], [6.245, 10.104, 19.849], [2.592, 5.802, 12.514], [7.419, 8.457, 21.529], [7.676, 8.521, 19.445], [10.146, 8.459, 21.722], [6.512, 1.418, 17.85], [2.174, 4.96, 21.541], [8.677, 8.458, 23.111], [3.427, 1.45, 23.119], [5.295, 10.198, 17.95], [3.959, 8.676, 18.432], [7.421, 4.965, 21.525], [2.277, 1.692, 19.508], [4.578, 10.2, 23.544], [8.854, 10.205, 19.145], [9.824, 10.208, 23.537], [8.674, 1.458, 23.108], [7.418, 1.458, 21.522], [6.443, 8.4, 17.828], [6.273, 6.76, 19.947], [10.146, 1.461, 21.724], [4.891, 1.451, 21.722], [4.131, 1.136, 18.846], [1.784, 7.995, 12.826], [4.896, 4.954, 21.731], [3.427, 8.45, 23.119], [6.274, 3.208, 19.786], [10.461, 10.427, 17.885], [8.674, 4.957, 23.111], [7.874, 1.708, 19.273], [6.009, 10.204, 22.011], [1.022, 3.211, 19.928], [6.618, 9.638, 15.123], [1.001, 8.609, 17.915], [2.171, 1.462, 21.534], [4.895, 8.451, 21.728], [3.55, 6.549, 19.777], [7.384, 6.709, 23.49], [6.674, 1.463, 14.631], [0.765, 6.708, 22.019], [6.013, 6.704, 22.016], [3.43, 4.951, 23.124], [10.194, 3.315, 16.447], [2.881, 6.872, 14.643], [4.244, 7.283, 11.893], [8.81, 6.887, 19.293], [9.874, 8.253, 15.675], [3.435, 2.551, 16.604], [0.337, 7.313, 16.042], [9.907, 0.999, 12.134], [10.332, 2.262, 14.708], [9.747, 9.457, 16.311], [6.71, 5.433, 17.868], [5.947, 3.6, 16.321], [3.048, 1.224, 16.823], [2.435, 6.928, 13.379], [7.017, 0.2, 14.328], [4.708, 2.176, 14.527], [3.65, 6.056, 11.7], [3.46, 3.402, 19.494], [3.933, 0.289, 16.357], [6.599, 6.104, 15.372], [2.854, 5.043, 15.791], [1.143, 7.504, 17.109], [9.585, 1.722, 17.583], [2.142, 6.679, 17.524], [8.551, 4.402, 16.266]]}, "structure_after_r2SCAN": {"cell_angstrom": [10.5, 10.5, 29.0], "elements": "Si O O Si O O O O O O O O O O Si O O O O Si O Si O Si O O O Si O O Si O Si Si O O O O O Si O O Si Si Si Si Si O O O O O O Si Si O O O Si Si Si Si O O O O O O Si Si O O O O Hf O O Hf Hf O O Hf O O O O O Hf Hf O O Hf Hf O O Hf O O O O O Hf O O O Hf Hf Hf O O Hf O O O Hf O O O O O O O O Hf O Hf Hf Hf Hf O O O O O O O O Hf Hf Hf Hf O O O B O O O O O O O B B B Ce B O O O Ce B O O O", "tags": "100111110011010010000000101011011001100100010100000110010011110011111001221221222221111112221121211121212221121212221122112211212111221212221111111111111111111111111", "positions_angstrom": [[5.603, 5.412, 10.034], [6.033, 1.217, 6.49], [3.886, 8.082, 8.806], [7.548, 5.358, 15.851], [1.98, 0.322, 11.582], [10.416, 6.686, 11.9], [10.536, 0.531, 9.551], [6.372, 4.068, 10.453], [4.447, 2.524, 8.217], [1.002, 2.716, 5.454], [2.316, 2.559, 12.954], [7.663, 2.245, 11.603], [8.086, 0.843, 8.176], [1.602, 7.77, 10.023], [3.244, 1.565, 8.747], [6.092, 9.52, 8.023], [4.747, 5.542, 17.286], [9.304, 9.105, 8.225], [6.905, 5.936, 6.219], [1.547, 9.244, 6.057], [5.449, 5.414, 8.469], [9.769, 4.477, 8.686], [0.288, 3.91, 7.586], [2.596, 6.413, 6.18], [7.956, 10.561, 13.185], [10.462, 9.365, 5.778], [8.229, 10.38, 10.534], [6.982, 0.121, 7.193], [4.593, 4.55, 13.81], [4.165, 5.336, 10.788], [2.14, 1.703, 6.068], [8.567, 4.81, 11.566], [1.046, 3.375, 13.584], [4.805, 9.402, 8.994], [7.857, 9.764, 6.124], [8.796, 3.354, 9.412], [0.367, 4.039, 12.293], [8.753, 5.523, 7.996], [1.642, 5.239, 5.582], [2.966, 1.615, 11.775], [5.622, 3.816, 6.318], [9.032, 7.354, 6.161], [8.516, 5.862, 6.432], [8.427, 0.847, 11.826], [4.952, 2.414, 6.666], [0.454, 0.215, 11.112], [9.152, 8.893, 6.59], [4.192, 6.049, 6.161], [2.104, 0.169, 5.516], [2.278, 7.878, 5.475], [9.487, 4.816, 5.571], [2.929, 2.138, 10.225], [10.437, 9.21, 11.368], [5.515, 5.344, 6.833], [2.284, 7.912, 8.558], [5.417, 9.313, 10.497], [2.138, 6.531, 7.735], [2.01, 1.713, 7.704], [9.064, 10.453, 9.119], [0.869, 7.913, 11.475], [10.146, 5.178, 11.447], [7.874, 3.6, 10.735], [3.814, 0.082, 8.584], [1.738, 9.137, 7.661], [0.115, 5.118, 9.893], [1.836, 4.755, 17.13], [6.397, 6.779, 10.406], [4.445, 1.401, 12.343], [5.834, 7.983, 11.34], [0.465, 4.179, 5.996], [3.65, 2.209, 5.719], [6.863, 8.252, 12.524], [8.188, 10.737, 22.967], [2.94, 3.726, 22.985], [5.717, 7.301, 17.912], [2.94, 10.731, 22.972], [5.383, 7.223, 23.034], [3.033, 8.699, 18.944], [6.812, 3.726, 21.493], [10.627, 3.73, 23.031], [8.187, 3.734, 22.961], [1.567, 10.732, 21.501], [10.629, 7.234, 23.024], [1.775, 7.183, 19.439], [9.436, 8.248, 14.505], [9.505, 4.091, 18.315], [2.48, 1.547, 17.014], [5.748, 3.547, 17.694], [8.597, 5.708, 18.984], [2.94, 7.234, 22.983], [5.383, 3.721, 23.028], [1.569, 3.733, 21.51], [2.911, 5.502, 18.769], [1.506, 4.569, 14.61], [10.952, 5.481, 21.215], [7.538, 8.436, 14.32], [2.976, 8.979, 21.021], [1.996, 10.773, 19.297], [7.013, 10.617, 19.276], [2.676, 6.082, 12.51], [8.224, 8.981, 21.016], [8.409, 9.024, 18.925], [10.951, 8.982, 21.209], [7.261, 1.927, 17.324], [2.979, 5.484, 21.028], [9.482, 8.982, 22.598], [4.232, 1.974, 22.606], [6.039, 10.664, 17.298], [4.725, 9.181, 17.872], [8.226, 5.489, 21.012], [3.055, 2.212, 19.003], [5.383, 10.724, 23.031], [9.635, 10.674, 18.798], [10.629, 10.732, 23.024], [9.479, 1.981, 22.595], [8.223, 1.982, 21.009], [7.193, 8.811, 17.314], [7.031, 7.278, 19.442], [10.951, 1.985, 21.211], [5.696, 1.975, 21.21], [4.876, 1.655, 18.246], [1.838, 8.259, 12.736], [5.701, 5.478, 21.218], [4.232, 8.973, 22.607], [7.103, 3.712, 19.281], [11.185, 10.861, 17.487], [9.479, 5.481, 22.598], [8.617, 2.174, 18.712], [6.813, 10.727, 21.498], [1.779, 3.71, 19.44], [6.89, 10.206, 15.208], [1.915, 9.206, 17.263], [2.976, 1.986, 21.021], [5.7, 8.975, 21.216], [4.32, 7.107, 19.3], [8.189, 7.233, 22.977], [7.178, 1.946, 14.401], [1.57, 7.232, 21.506], [6.818, 7.228, 21.504], [4.235, 5.475, 22.611], [10.659, 3.893, 16.307], [3.233, 7.364, 14.462], [4.462, 7.394, 11.971], [9.544, 7.378, 18.708], [10.324, 8.595, 15.478], [4.065, 3.081, 16.106], [0.808, 7.667, 15.803], [10.008, 1.181, 12.007], [10.649, 2.601, 14.675], [10.195, 9.784, 16.132], [7.318, 5.844, 17.43], [6.525, 4.115, 15.804], [3.692, 1.747, 16.333], [2.614, 7.292, 13.279], [7.358, 0.646, 14.301], [5.21, 2.669, 13.986], [3.789, 6.219, 11.742], [4.236, 3.899, 19.039], [4.555, 0.823, 15.821], [7.009, 6.685, 15.065], [3.354, 5.423, 15.416], [1.831, 7.972, 16.651], [10.244, 2.104, 17.273], [2.81, 7.14, 17.103], [9.109, 5.003, 15.685]]}, "run_times": ["melt and quench of 2 cells with the learned potential PET-MAD, 64 runs (165 atoms): 2,127 to 4,550 s each on 4 vCPUs (AMD EPYC, Intel Xeon).", "r²SCAN relaxation, 126 runs (165 atoms): 375 to 9,217 s each on 16 vCPUs (AMD EPYC, Intel Xeon).", "HSE06 single point, 3 runs (165 atoms): 893 to 955 s each on 16 vCPUs (Intel Xeon).", "r²SCAN relaxation, with no result as it passed its time limit: 21,604 s on 16 vCPUs (Intel Xeon)."]}